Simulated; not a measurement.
{"formula": "KNaAmTaO5", "space_group": "P4/nmm", "property": "relaxed structure and formation energy", "method": {"name": "r²SCAN", "program": "dft", "known_error": "On compounds of Pa to Cm in our tests, with or without rVV10, it missed over 50 measured formation enthalpies by 0.07 to 0.08 eV per atom and 147 volumes by 2.2% on average."}, "notes": ["DFT took every step of the relaxation. No distortion of lower symmetry was looked for, except any that an order of spins or orbitals brings, so the crystal may be unstable against one.", "The values with spin–orbit coupling rest on a further run, with no atom moved and the spins started along c. All the others leave it out. With Pa to Cm we haven't tested the coupling's effect on the formation energy against measurement, and it can differ much between functionals and between programs.", "The hull is built from a list of measured and predicted phases of these elements, in the same method. Most of those were relaxed by a learned potential and then loosely by DFT, which in a few left the potential's cell as it was.", "In our tests the cohesive energies of 22 transition metals missed by 0.4 eV per atom on average, and a compound carries its elements' errors in proportion.", "In our tests the cohesive energies of Th to Cm missed by up to 1 eV per atom.", "The density takes Am's mass number as 243.", "A label such as O1 counts that element's sites, in the structure's order.", "Our list of phases has no other structure of this formula, so none was compared.", "Nearly all the compounds of Am from which the hull is built are copies of like elements' compounds, so a missing competing phase is likelier than usual.", "A partly filled 5f shell has several states in r²SCAN, and a calculation can end in one that is up to 0.1 eV per atom above the lowest, with another gap and another ranking of the magnetic orders. In our tests against measurement, r²SCAN bound trivalent americium too weakly, by about 0.8 eV for each Am atom, and tetravalent by 0.4. So it can make americium divalent where it really isn't.", "The moments on americium are the spins alone, without the orbital moment. In trivalent americium, the usual kind, the orbital moment cancels the spin, so americium may really have no moment.", "Americium has no stable isotope, so this crystal is radioactive.", "With spin–orbit coupling a gap in r²SCAN is usually too narrow, so it needn't be nearer the real one than the gap without.", "r²SCAN can choose the wrong magnetic order, or give one to a crystal that really has none."], "structure": {"origin_choice": 2, "cell": {"a": 5.716, "c": 8.224}, "sites": [["K", "2a", 0.75, 0.25, 0], ["Na", "2c", 0.25, 0.25, 0.242], ["Am", "2b", 0.75, 0.25, 0.5], ["Ta", "2c", 0.25, 0.25, 0.742], ["O", "2c", 0.25, 0.25, 0.9659], ["O", "8j", 0.0192, 0.0192, 0.6714]], "relaxed_in": "r²SCAN", "before_relaxation": {"source": "a guess, made by putting other elements into another crystal's structure, with its cell estimated from like compounds, by learned potentials and a fit to DFT's volumes", "space_group": "P4/nmm", "origin_choice": 2, "cell": {"a": 5.705, "c": 8.232}, "sites": [["K", "2a", 0.75, 0.25, 0], ["Na", "2c", 0.25, 0.25, 0.2409], ["Am", "2b", 0.75, 0.25, 0.5], ["Ta", "2c", 0.25, 0.25, 0.7404], ["O", "2c", 0.25, 0.25, 0.9647], ["O", "8j", 0.0189, 0.0189, 0.6689]]}}, "values": {"formation_energy_eV_per_atom": -2.847, "energy_above_hull_meV_per_atom": 0, "cohesive_energy_eV_per_atom": 5.78, "band_gap_eV": 1.03, "gap_is_direct": false, "least_direct_gap_eV": 1.06, "density_g_per_cm3": 7.0, "volume_Å3_per_atom": 14.93, "magnetic_order": "antiferromagnetic", "kind_of_order_is_decided_in_this_method": true, "net_moment_μB_per_formula_unit": 0.0, "formation_energy_with_spin_orbit_eV_per_atom": -2.857, "band_gap_with_spin_orbit_eV": 0.72, "dimensions_of_bonding": 3, "is_polar": false, "nearest_neighbours_Å": {"Ta–O": 1.84, "Na–O": 2.27, "Am–O": 2.47, "K–O": 2.87}, "neighbours": {"K": "12 O (4 at 2.87 and 8 at 3.38 Å) [distorted KO₁₂ cuboctahedron]", "Na": "5 O (1 at 2.27 and 4 at 2.29 Å) [NaO₅ square pyramid]", "Am": "8 O at 2.47 Å [AmO₈ cube]", "Ta": "5 O (1 at 1.84 and 4 at 1.95 Å) [TaO₅ square pyramid]", "O1": "1 Ta at 1.84 Å, 1 Na at 2.27 Å and 4 K at 2.87 Å", "O2": "1 Ta at 1.95 Å, 1 Na at 2.29 Å, 2 Am at 2.47 Å and 2 K at 3.38 Å"}, "shortest_distances_of_other_pairs_Å": {"Am–Ta": 3.48, "K–Na": 3.48, "Na–Am": 3.56, "K–Ta": 3.56}, "lowest_mixture_of_other_formulas": [{"formula": "K2Na2Am4Ta2O13", "space_group": "C2/c", "share_of_atoms": 0.639, "formation_energy_eV_per_atom": -2.923, "structure_is_by_analogy": true}, {"formula": "Na3TaO4", "space_group": "C2/m", "share_of_atoms": 0.148, "formation_energy_eV_per_atom": -2.521, "structure_is_by_analogy": true}, {"formula": "KTaO3", "space_group": "Pm-3m", "share_of_atoms": 0.139, "formation_energy_eV_per_atom": -2.928, "structure_is_from": "the Materials Project"}, {"formula": "K3TaO4", "space_group": "P-1", "share_of_atoms": 0.074, "formation_energy_eV_per_atom": -2.459, "structure_is_by_analogy": true}], "energy_above_that_mixture_meV_per_atom": -17}, "notes_on_the_results": {"notes": ["Through its 5 O, Na shares edges with 4 Am, and corners with 5 Ta. Through its 8 O, Am shares edges with 4 Na, 4 Am and 4 Ta. Through its 5 O, Ta shares edges with 4 Am, and corners with 5 Na. That count leaves out K.", "The formation energy is relative to bcc K, bcc Na, distorted double hcp Am (antiferromagnetic in r²SCAN, unlike the real metal), bcc Ta and O₂ molecules.", "The relaxed crystal is itself among the listed phases, one built by analogy with a form of KNaSmTaO₅.", "The band gap is indirect, from R to A. The least direct gap lies at A. r²SCAN puts the filled 5f levels of americium too high and the empty ones too low, so the real gap may be much wider than r²SCAN's, as it was by 1.5 to 2 eV in our tests of three dioxides."]}, "run_times": {"relaxation_and_ground_state": ["r²SCAN single point, 8 runs (18 atoms, spin-polarised): from 35 s (36 k-points) to 95 s (150 k-points) on 4 vCPUs (Intel Xeon), summing to 6.9 min.", "r²SCAN single point, 7 runs (spin-polarised): from 8 s (36 atoms, 32 k-points, light settings) to 19 s (36 atoms, 3×3×3 k-mesh, light settings) on 16 vCPUs, summing to 92 s.", "r²SCAN relaxation (18 atoms, 64 k-points, spin-polarised, 6 steps): 37 s on 16 vCPUs (AMD EPYC).", "r²SCAN single point with band energies, 2 runs (18 atoms, 150 k-points, spin-polarised): 23 s (bands at 49 k-points) and 39 s (bands at 65 k-points) on 16 vCPUs.", "r²SCAN single point with band energies (18 atoms, 36 k-points, bands at 12 k-points, spin-polarised): 65 s on 4 vCPUs (Intel Xeon).", "r²SCAN+SOC single point with band energies, 2 runs (18 atoms, 36 k-points): 40 s (bands at 12 k-points) and 7.5 min (with a search for the band edges over many further k-points) on 16 vCPUs.", "Together these used 3.6 vCPU-hours."]}}